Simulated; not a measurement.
{"formula": "LaMg3As3", "space_group": "P6_3/mmc", "property": "Seebeck coefficient against doping and temperature", "of": {"carriers": "electrons"}, "method": {"name": "Boltzmann equation at a constant relaxation time, on r²SCAN's bands with spin–orbit coupling and without rVV10", "program": "The DFT code and BoltzTraP2 26.3.1", "known_error": "In our only tests with gaps over 1 eV in r²SCAN, on three oxides and TiCoSb, whose gaps reach 2.2 eV, it fell short of all 14 measured coefficients, typically by a third. Our checks add no k-points between the lines that a note describes, so a value can occasionally be off by several times what they show, above all where many bands cross near an edge, as in a supercell."}, "notes": ["Each mass is that of one parabolic band with as many electrons and the same conductivity or Seebeck coefficient. Those are of the electrons alone, and count the undoped crystal's own among them.", "The values without an axis are for grains of all orientations side by side.", "While one sign of carrier conducts, the coefficient depends on how the relaxation time changes with energy, and not on its length. The second set of values has scattering in proportion to the density of states, which in doped crystals missed measurements by more, nearly always falling short, and sometimes had the wrong sign.", "The highest power factor is sought among the dopings of 10¹⁷ to 10²¹ per cm³ that give the coefficient the carriers' own sign, and leave the Fermi level within 0.5 eV of the gap.", "Doping only moves the Fermi level in the static crystal's bands, which is crude at 10²¹ per cm³. Phonon drag and polarons are left out, and whether the crystal can be so doped or so heated isn't calculated."], "caution": "Some of these results are doubtful; see the notes after them.", "structure": {"cell": {"a": 4.36, "c": 21.48}, "sites": [["La", "2a", 0, 0, 0], ["Mg", "2c", "1/3", "2/3", 0.25], ["Mg", "4f", "1/3", "2/3", 0.6314], ["As", "2d", "1/3", "2/3", 0.75], ["As", "4f", "1/3", "2/3", 0.083]], "relaxed_in": "r²SCAN+rVV10", "starting_structure": "a calculated one, made by putting other elements into a structure from the Materials Project or the Crystallography Open Database and relaxing it with the learned potential PET-OMat"}, "values": {"net_doping_per_cm3": [1e+18, 1e+19, 1e+20, 1e+21], "seebeck_coefficient_microvolt_per_K": {"300 K": [-538, -341, -161, -43], "600 K": [-633, -435, -243, -81], "900 K": [-613, -484, -289, -110]}, "seebeck_coefficient_with_scattering_by_density_of_states_microvolt_per_K": {"300 K": [-482, -286, -111, -35], "600 K": [-577, -380, -192, -64], "900 K": [-576, -437, -246, -89]}, "seebeck_coefficient_by_axis_microvolt_per_K": {"a": {"300 K": [-541, -345, -165, -46], "600 K": [-639, -441, -249, -84], "900 K": [-624, -490, -295, -113]}, "c": {"300 K": [-517, -320, null, null], "600 K": [null, null, null, null], "900 K": [null, null, null, null]}}, "conductivity_over_relaxation_time_1e18_per_ohm_m_s": {"300 K": [0.056, 0.56, 5.4, 44], "600 K": [0.051, 0.51, 4.9, 42], "900 K": [0.056, 0.47, 4.6, 41]}, "conductivity_over_relaxation_time_by_axis_1e18_per_ohm_m_s": {"a": {"300 K": [0.071, 0.71, 7.0, 62], "600 K": [0.067, 0.67, 6.6, 60], "900 K": [0.076, 0.64, 6.3, 58]}, "c": {"300 K": [0.025, 0.25, null, null], "600 K": [null, null, null, null], "900 K": [null, null, null, null]}}, "undoped_seebeck_coefficient_microvolt_per_K": {"600 K": -529, "900 K": -397}, "undoped_seebeck_coefficient_with_scattering_by_density_of_states_microvolt_per_K": {"600 K": -456, "900 K": -406}, "undoped_seebeck_coefficient_by_axis_microvolt_per_K": {"a": {"600 K": -572, "900 K": -424}, "c": {"600 K": null, "900 K": null}}, "undoped_conductivity_over_relaxation_time_1e18_per_ohm_m_s": {"600 K": 0.00051, "900 K": 0.025}, "undoped_conductivity_over_relaxation_time_by_axis_1e18_per_ohm_m_s": {"a": {"600 K": 0.00066, "900 K": 0.033}, "c": {"600 K": null, "900 K": null}}, "undoped_carriers_of_each_sign_per_cm3": {"600 K": 7600000000000000.0, "900 K": 4.1e+17}, "fermi_level_above_the_conduction_band_bottom_eV": {"300 K": [-0.1, -0.03, 0.04, 0.22], "600 K": [-0.25, -0.13, 0.0, 0.21], "900 K": [-0.42, -0.25, -0.06, 0.2]}, "conductivity_mass_in_electron_masses": {"300 K": [0.51, 0.51, 0.52, 0.65], "600 K": [0.56, 0.56, 0.57, 0.67], "900 K": [0.6, 0.6, 0.61, 0.69]}, "seebeck_mass_in_electron_masses": {"300 K": [1.4, 1.4, 1.5, 1.5], "600 K": [1.5, 1.5, 1.5, 1.4], "900 K": [1.4, 1.4, 1.4, 1.3]}, "highest_power_factor_over_relaxation_time_1e10_W_per_m_K2_s": {"300 K": 14, "600 K": 36, "900 K": 56}, "doping_at_that_power_factor_per_cm3": {"300 K": 2e+20, "600 K": 3e+20, "900 K": 5e+20}, "seebeck_coefficient_at_that_power_factor_microvolt_per_K": {"300 K": -122, "600 K": -151, "900 K": -163}, "gap_of_these_bands_eV": 1.0}, "ground_state": {"method": "r²SCAN+rVV10", "program": "dft", "energy_above_hull_meV_per_atom": 19, "magnetic_order": "none"}, "notes_on_the_results": {"notes": ["The undoped crystal's own electrons and holes change the coefficient by 10 μV/K or more up to 10¹⁸ per cm³ at 900 K, and the second set's often at heavier doping and lower temperature too. Those values hang on the gap, and on giving electrons and holes the same relaxation time. r²SCAN usually makes a gap too narrow. HSE06 gives these bands a gap of 1.20 eV.", "The bands have a gap of 1.00 eV, against a gap of 1.09 eV without spin–orbit coupling. r²SCAN puts empty f bands too low and filled ones too high, so these results would be unreliable if the narrow f bands of La lay near a band edge, which this calculation doesn't tell.", "The sums count the calculated bands' states within 1.2 eV of the band edges, with BoltzTraP2's limit on the Fermi function's argument (fd._FD_XMAX) set to 60. For the second set, our script finds the mean squared velocity at each energy in bins of 0.005 meV, on up to eight randomly shifted k-meshes.", "BoltzTraP2 interpolated the bands from 245 k-points that symmetry leaves distinct, and misses further points near the edges by about 2 meV. The crystal's lattice planes lie up to 21.5 Å apart, so each k-point near a band edge was put on a line of 16 across the zone, at right angles to those planes. As a check, the sums were repeated with lines of half as many, and with a Fourier series that is smoother from one line to the next, each time with other random shifts. That changes the given tables of Seebeck coefficients and conductivities by 5% or less, with a coefficient's size taken as at least 86 μV/K and at most 500. Any that it changes by over 5%, or doesn't give, is null, as is an axis's coefficient wherever its conductivity is. So is any mass or power factor that rests on one, or itself changes by over 10%, or whose best doping isn't settled.", "The undoped values hang on the gap, and the coefficient above all on the assumption that electrons and holes have the same relaxation time. At 600 K they hold only for a perfect crystal, since a real one's defects can outnumber so few carriers. At 300 K so few carriers cross the gap that they aren't given.", "The remaining notes are on the crystal's structure and ground state.", "At its size, the gap in r²SCAN+rVV10 is typically 20 to 40% too narrow, by our tests, and can be under half the real one."]}, "run_times": {"this_property": ["r²SCAN single point, 2 runs (14 atoms): 10 s (54 k-points) and 17 s (162 k-points) on 4 vCPUs (AMD EPYC).", "r²SCAN single point with band energies, 2 runs (14 atoms, 54 k-points): 12 s (bands at 8 k-points) and 20 s (bands at 33 k-points) on 4 vCPUs (AMD EPYC).", "r²SCAN+SOC single point with band energies, 3 runs (14 atoms, 54 k-points): from 19 s (bands at 26 k-points) to 64 s (bands at 74 k-points) on 16 vCPUs (Intel Xeon), summing to 1.8 min.", "r²SCAN+SOC single point with band energies (14 atoms, 54 k-points, bands at 167 k-points): 79 s on 16 vCPUs (Intel Xeon).", "BoltzTraP2, band interpolation and Boltzmann transport, 3 runs (14 atoms, 14 bands): from 15 s (137 irreducible k-points) to 34 s (245 irreducible k-points) on 4 vCPUs (AMD EPYC), summing to 82 s.", "Together these used 59 vCPU-minutes."]}}